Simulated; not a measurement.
{"formula": "ThHg2Cd", "space_group": "Fm-3m", "property": "relaxed structure and formation energy", "method": {"name": "r²SCAN", "program": "our DFT code", "known_error": "On alloys and other crystals with few anions or none in our tests, it missed measured formation enthalpies by 0.05 eV per atom and volumes by 1.5% on average. Its competing phases and elements may have used any of our builds. Put on one zero, their energies agreed within 0.13 meV per atom in nine of ten, but about one magnetic run in fifty ended in another state."}, "notes": ["A learned potential took the relaxation's first steps, and DFT finished it. No distortion of lower symmetry was looked for, except any that an order of spins or orbitals brings, so the crystal may be unstable against one.", "The values with spin–orbit coupling rest on a further run, with no atom moved. All the others leave it out. In our tests on ThN and ThTe, the coupling raised the formation energy by 0.01 eV per atom in our DFT code, but by 0.06 and 0.03 in VASP.", "The hull is built from a list of measured and predicted phases of these elements, in the same method. Most of those were relaxed by a learned potential and then loosely by DFT, which in a few left the potential's cell as it was.", "In our tests the cohesive energies of Th to Cm missed by up to 1 eV per atom.", "The states at the Fermi level are averaged over about 0.1 eV.", "Our list of phases has no other structure of this formula, so none was compared.", "The relaxed crystal is itself among the listed phases, one from the Materials Project.", "Thorium has no stable isotope, so this crystal is radioactive."], "values": {"formation_energy_eV_per_atom": -0.296, "energy_above_hull_meV_per_atom": 0, "cohesive_energy_eV_per_atom": 2.28, "band_gap_eV": 0.0, "states_at_fermi_level_per_eV_per_atom": 0.38, "unenhanced_sommerfeld_coefficient_mJ_per_K2_per_mol_of_atoms": 0.9, "density_g_per_cm3": 12.62, "volume_Å3_per_atom": 24.53, "magnetic_order": "none", "formation_energy_with_spin_orbit_eV_per_atom": -0.349, "band_gap_with_spin_orbit_eV": 0.0, "states_at_fermi_level_with_spin_orbit_per_eV_per_atom": 0.33, "dimensions_of_bonding": 3, "is_polar": false, "nearest_neighbours_Å": {"Hg–Cd": 3.17, "Th–Hg": 3.17}, "neighbours": {"Th": "8 Hg at 3.17 Å and 6 Cd at 3.66 Å", "Hg": "4 Th at 3.17 Å and 4 Cd at 3.17 Å", "Cd": "8 Hg at 3.17 Å and 6 Th at 3.66 Å"}, "shortest_distances_of_other_pairs_Å": {"Hg–Hg": 3.66}, "lowest_mixture_of_other_formulas": [{"formula": "ThHg2", "space_group": "P6_3/mmc", "share_of_atoms": 0.545, "formation_energy_eV_per_atom": -0.364, "structure_is_from": "the Materials Project"}, {"formula": "ThCd11", "space_group": "Pm-3m", "share_of_atoms": 0.273, "formation_energy_eV_per_atom": -0.122, "structure_is_from": "the Materials Project"}, {"formula": "ThHg3", "space_group": "P6_3/mmc", "share_of_atoms": 0.182, "formation_energy_eV_per_atom": -0.311, "structure_is_from": "the Materials Project"}], "energy_above_that_mixture_meV_per_atom": -8}, "structure": {"cell": {"a": 7.322}, "sites": [["Th", "4a", 0, 0, 0], ["Hg", "8c", 0.25, 0.25, 0.25], ["Cd", "4b", 0.5, 0.5, 0.5]], "relaxed_in": "r²SCAN", "before_relaxation": {"source": "a calculated one from the Materials Project", "space_group": "Fm-3m", "cell": {"a": 7.332}, "sites": [["Th", "4a", 0, 0, 0], ["Hg", "8c", 0.25, 0.25, 0.25], ["Cd", "4b", 0.5, 0.5, 0.5]]}}, "notes_on_the_results": {"notes": ["The formation energy is relative to fcc Th, solid Hg and hcp Cd.", "No lower state came from starting with parallel or opposed spins."]}, "run_times": {"relaxation_and_ground_state": ["The learned potential PET-MAD, first guess at the structure, which DFT may not use (4 atoms): 13 s on 4 vCPUs (Intel Xeon).", "Our DFT code, r²SCAN single point, 10 runs: from 4 s (4 atoms, 7×7×7 k-mesh, light settings) to 19 s (8 atoms, 256 k-points, spin-polarised, light settings) on 4 vCPUs (Intel Xeon), summing to 97 s.", "Our DFT code, r²SCAN relaxation, 2 runs (4 atoms, 4 steps): 9 s (6×6×6 k-mesh) and 33 s (13×13×13 k-mesh) on 4 vCPUs (Intel Xeon).", "Our DFT code, r²SCAN single point with band energies (4 atoms, 432 k-points, bands at 96 k-points): 17 s on 4 vCPUs (Intel Xeon).", "Our DFT code, r²SCAN single point with density of states (4 atoms, 11×11×11 k-mesh): 14 s on 4 vCPUs (Intel Xeon).", "Our DFT code, r²SCAN+SOC single point with density of states (4 atoms, 11×11×11 k-mesh): 15 s on 16 vCPUs (Intel Xeon).", "Together these used 16 vCPU-minutes."]}}